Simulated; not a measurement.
{"step": "CH3CO* → CH3C* + O*", "face": "Rh(100)", "about": "Part of a network of reactions for the thermal atomic layer deposition of Rh on itself. The slab was cut from the crystal at rev-vdW-DF2's lattice (a = 3.811 Å), and is 7.6 Å thick, with its lowest 60% of atoms held. In rev-vdW-DF2 its surface energy is 14% above that of the lowest face that was tried, (111). In rev-vdW-DF2's tests of this slab with Cl, CO and an adatom, a finer k-mesh than the energies' moved an energy of adsorption by up to 0.01 eV (0.6%), a wider cell (where the site was the same) by 0.007 eV (0.4%), and more held layers by 0.02 eV (1.1%), where the percentages are of those energies' mean size.", "method": "Plane-wave PAW DFT in our DFT code. rev-vdW-DF2 made the structures and vibrations, from starts that learned potentials proposed, and r²SCAN+rVV10, optB88-vdW and RPBE are single points on those structures. optB88-vdW is close kin to rev-vdW-DF2, so their agreement shows little, and RPBE has no dispersion, so it binds large fragments too weakly. A star marks what is adsorbed. Each fragment is alone in its cell on a clean face, where a film that grows is crowded and rough. Energies are electronic, with no zero-point energy unless they say so. The slab is Rh80, with its lowest 48 atoms held, in a cell of 1.16 nm² by 25 Å, with a dipole correction. Its k-mesh is 2×2 shifted for structures and 3×3 for energies, which are extrapolated from a Gaussian smearing of 0.2 eV. Each energy had a search for lower electronic states. rev-vdW-DF2's also tested for a magnet, and the other methods have spin only where it found one. Wavenumbers are with the slab held still, so by the reduced mass the stretch of a bond to one of its atoms is too low, by up to about half where that atom is much the lighter. Reactants and products are each at their lowest found, and apart, from runs that aren't among those timed here. Atoms count as bonded within 1.22 times the sum of their covalent radii plus 0.1 Å, and hollows of different stacking aren't told apart.", "search": "The learned potential PET-MAD began 18 scans and 40 guesses with the bonds half made, and refined the lowest, which it also tried at 24 other places. Another learned potential climbed from 32 copies of the lowest tops. DFT tried 1 of the lowest paths, and a lower one may exist. Moves between sites and conformers are taken to be faster than the step. One calculator jumped between all these structures, which is the likely cause of any warning on its trajectory's energy.", "known_errors": ["Against 15 barriers of small molecules on Ru, Rh, Ir and NiAl, derived from measurements (three are those of functionals that match molecular beams, one of them RPBE), the mean absolute error was 0.41 eV (46% of the mean size) in rev-vdW-DF2, 0.50 (55%) in r²SCAN+rVV10, 0.35 (39%) in optB88-vdW and 0.16 (18%) in RPBE. On average rev-vdW-DF2 put the 7 from the gas 0.56 eV (77%) too low, the 5 splittings on the surface 0.29 eV (31%) too low and the 3 recombinations 0.28 eV (22%) too high. In rev-vdW-DF2, 29 differences between them of over 0.2 eV (0.87 on average) were 58% off, and 86% had the right sign. So rev-vdW-DF2 missed our pass mark (0.2 eV and 25%, with differences under 50% off and 85% right in sign). RPBE met it. Trends between faces are barely tested. No measured case had a halogen, a precursor or a large ligand, or was on Mo or a silicide.", "A random 162 steps were searched again on PET-MAD alone, about three times as hard and from another seed. In rev-vdW-DF2 its top was over 0.1 eV lower (about 14% of a typical barrier) in 24, and that much higher in 11. Only 10 of the lower ones were converged saddles that lead to the products, and those were at most 0.5 eV lower.", "As a test of the program alone, VASP made r²SCAN+rVV10 single points on the same structures for 1099 steps of smaller fragments without spin. Its barriers differed from our DFT code's by a mean 0.004 eV (0.6% of their mean size), and by at most 0.03."], "outcome": "The top is a saddle that was converged on DFT's forces, with a negative curvature along its mode. DFT relaxations from its two sides gave the structures before and after it. Those could stop at 0.05 eV/Å, so either may be a shelf and no true minimum.", "top_above_the_reactants_eV": {"rev-vdW-DF2": 0.96, "r²SCAN+rVV10": 1.02, "optB88-vdW": 0.93, "RPBE": 0.95, "range": "0.09 eV, 9% of their mean size (0.09 eV without RPBE)"}, "reaction_energy_eV": {"rev-vdW-DF2": -0.05, "r²SCAN+rVV10": -0.13, "optB88-vdW": 0.0, "RPBE": 0.04, "range": "0.17 eV, of values near zero (0.13 eV without RPBE)", "signs": "differ, but only by RPBE's"}, "rates": {"about": "By transition-state theory, at kT/h over the highest in free energy of the top and the two sides, with no tunnelling, diffusion or count of equivalent paths. Where two fragments meet, a constant is per site, and is to be multiplied by both coverages. The adsorbate's atoms vibrate harmonically on a rigid slab, with imaginary modes and those under 50 cm⁻¹ raised to that, which understates the entropy of what is loosely bound.", "°C": [200, 300, 400], "forward": {"rev-vdW-DF2_zero_point_change_to_the_top_eV": -0.05, "rev-vdW-DF2_prefactor_over_the_top_at_300_°C_per_s": "6.8e+12", "log10_rate_constant_per_s": {"rev-vdW-DF2": [3.1, 4.9, 6.1], "r²SCAN+rVV10": [2.5, 4.3, 5.6], "optB88-vdW": [3.4, 5.1, 6.3], "RPBE": [3.2, 4.9, 6.1], "range": [0.9, 0.8, 0.7], "range_without_RPBE": [0.9, 0.8, 0.7]}}, "backward": {"rev-vdW-DF2_zero_point_change_to_the_top_eV": 0.03, "rev-vdW-DF2_prefactor_over_the_top_at_300_°C_per_s": "7.6e+11", "log10_rate_constant_per_s": {"rev-vdW-DF2": [0.8, 2.7, 4.0], "r²SCAN+rVV10": [-0.7, 1.5, 3.0], "optB88-vdW": [1.7, 3.4, 4.7], "RPBE": [1.8, 3.5, 4.8], "range": [2.5, 2.0, 1.8], "range_without_RPBE": [2.4, 1.9, 1.7]}}}, "in_rev-vdW-DF2": {"apart": {"CH3CO*": "C to 2 Rh; O to 2 Rh", "CH3C*": "C to 4 Rh", "O*": "O to 4 Rh"}, "along_the_path": {"before": {"eV_against_the_top_on_the_structures_mesh": -0.91, "parting_C5–O6_Å": 1.35, "bonded": "C to 2 Rh; O to 2 Rh"}, "top": {"eV_against_the_top_on_the_structures_mesh": 0.0, "parting_C5–O6_Å": 2.03, "bonded": "C to 2 Rh; O to 2 Rh"}, "after": {"eV_against_the_top_on_the_structures_mesh": -0.88, "parting_C5–O6_Å": 4.21, "bonded": "C to 4 Rh; O to 2 Rh"}}, "at_the_top": {"bonds_to_the_slab_Å": {"C5–Rh(s)": [1.93, 1.93], "O6–Rh(s)": [1.94, 1.94]}, "own_bonds_Å": {"C1–H2": 1.1, "C1–H3": 1.1, "C1–H4": 1.1, "C1–C5": 1.48}, "bader_charge_e": -0.68, "bader_charges_e": {"C1": 0.05, "H2": 0.05, "H3": 0.04, "H4": 0.05, "C5": -0.14, "O6": -0.73}, "work_function_eV": {"clean": 5.37, "with_it": 5.05}, "d_band_centre_of_the_bonded_atoms_when_clean_eV": -1.69, "largest_move_of_a_slab_atom_Å": 0.12, "wavenumbers_cm-1": "402i 135 143 175 264 394 412 467 509 929 959 1112 1321 1386 1395 2923 2995 2999", "structure_Å": "C1 0.00 0.00 2.92; H2 0.89 0.47 3.35; H3 0.00 -1.07 3.18; H4 -0.90 0.47 3.35; C5 0.00 0.11 1.44; O6 0.00 2.14 1.40; Rh(s) 1.34 -0.27 0.11; Rh(s) -1.34 -0.27 0.11; Rh(s) 1.41 2.44 0.10; Rh(s) -1.41 2.44 0.10"}}, "run_times": ["a search for a fragment's poses with the learned potential PET-MAD (86 atoms): 687 s on 16 vCPUs (Intel Xeon).", "a search for a step's saddles with the learned potential PET-MAD (86 atoms): 1,405 s on 16 vCPUs (Intel Xeon).", "rev-vdW-DF2 search for a saddle and its ends in our DFT code, with the learned potential PET-MAD choosing the steps (86 atoms): 576 s on 16 vCPUs (AMD EPYC).", "rev-vdW-DF2 relaxation of a slab in our DFT code (80 atoms): 67 s on 16 vCPUs (Intel Xeon).", "rev-vdW-DF2 single point on a slab in our DFT code, with a search for lower electronic states, 3 runs (80 to 86 atoms): 36 to 955 s each on 16 vCPUs (AMD EPYC, Intel Xeon).", "r²SCAN+rVV10 single point on a slab in our DFT code, with a search for lower electronic states, 2 runs (80 to 86 atoms): 157 to 236 s each on 16 vCPUs (AMD EPYC).", "optB88-vdW single point on a slab in our DFT code, with a search for lower electronic states, 2 runs (80 to 86 atoms): 129 to 230 s each on 16 vCPUs (Intel Xeon).", "RPBE single point on a slab in our DFT code, with a search for lower electronic states, 2 runs (80 to 86 atoms): 68 to 153 s each on 16 vCPUs (AMD EPYC, Intel Xeon).", "searches for saddles and their ends with a learned potential, and not DFT (86 atoms): 7 s on one shared H100.", "rev-vdW-DF2 force constants of an adsorbate by finite differences in our DFT code (86 atoms): 998 s on 16 vCPUs (Intel Xeon)."]}